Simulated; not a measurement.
{"formula": "C11H9BrO4", "space_group": "P2_1", "property": "band gap", "method": {"name": "HSE06, without phonons or spin–orbit coupling, but for the values that name the coupling", "program": "dft", "known_error": ""}, "notes": ["Coordinates of k are in the reciprocal axes of the conventional cell."], "structure": {"cell": {"a": 3.79, "b": 11.102, "c": 11.752, "beta": 95.9}, "sites": [["C", "2a", 0.0257, 0, 0.3398], ["C", "2a", 0.066, 0.5988, 0.5989], ["C", "2a", 0.0713, 0.1035, 0.5154], ["C", "2a", 0.1116, 0.8661, 0.2033], ["C", "2a", 0.2385, 0.9086, 0.3901], ["C", "2a", 0.284, 0.0115, 0.5686], ["C", "2a", 0.3256, 0.5138, 0.1119], ["C", "2a", 0.3855, 0.6727, 0.9837], ["C", "2a", 0.3672, 0.9095, 0.5033], ["C", "2a", 0.4084, 0.469, 0.2296], ["C", "2a", 0.404, 0.033, 0.6873], ["H", "2a", 0.0064, 0.1799, 0.5667], ["H", "2a", 0.0802, 0.2991, 0.832], ["H", "2a", 0.102, 0.6812, 0.959], ["H", "2a", 0.2403, 0.6682, 0.6371], ["H", "2a", 0.3072, 0.8872, 0.1441], ["H", "2a", 0.3255, 0.1207, 0.717], ["H", "2a", 0.5122, 0.7607, 0.9855], ["H", "2a", 0.4644, 0.3377, 0.4607], ["H", "2a", 0.5003, 0.6126, 0.9241], ["O", "2a", 0.0717, 0.4748, 0.7717], ["O", "2a", 0.1646, 0.4574, 0.0345], ["O", "2a", 0.2878, 0.8225, 0.3097], ["O", "2a", 0.4494, 0.6261, 0.0985], ["Br", "2a", 0.2318, 0.3123, 0.2495]], "relaxed_in": "r²SCAN+rVV10", "starting_structure": "a measured one from the Crystallography Open Database"}, "values": {"band_gap_eV": 2.93, "gap_type": "direct", "valence_top_at": "zone-boundary point k = (0, 0, 0.5)", "conduction_bottom_at": "zone-boundary point k = (0, 0, 0.5)", "least_direct_gap_eV": 2.93, "band_gap_with_spin_orbit_eV": 2.93}, "ground_state": {"method": "r²SCAN+rVV10", "program": "dft", "energy_above_hull_meV_per_atom": 308, "band_gap_eV": 2.24, "magnetic_order": "none"}, "notes_on_the_results": {"notes": ["The conduction bands are as low at Γ, to within 0.01 eV.", "Spin–orbit coupling doesn't change the gap in r²SCAN on this structure, and so is taken not to change HSE06's.", "The remaining notes are on the crystal's structure and ground state.", "Its volume ends 8% smaller than in the measured structure from which it began. The calculation leaves out thermal and zero-point expansion."]}, "run_times": {"this_property": ["HSE06 single point with band energies (50 atoms, 24 k-points, bands at 4 k-points): 39 s on 32 vCPUs (AMD EPYC).", "r²SCAN single point, 2 runs (50 atoms): 11 s (24 k-points) and 23 s (90 k-points) on 16 vCPUs (AMD EPYC).", "r²SCAN single point with band energies, 3 runs (50 atoms, 24 k-points): from 12 s (bands at 8 k-points) to 39 s (bands at 73 k-points) on 16 vCPUs (AMD EPYC), summing to 71 s.", "r²SCAN+SOC single point with band energies (50 atoms, 24 k-points, with a search for the band edges over many further k-points): 96 s on 16 vCPUs (AMD EPYC).", "Together these used 74 vCPU-minutes.", "Of these, the runs added for a study of the band edges with spin–orbit coupling (methods run: r²SCAN, r²SCAN+SOC) used 54 vCPU-minutes.", "A calculation may also rest on runs that weren't added for it."]}}